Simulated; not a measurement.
{"series": "Loss of H from GeHₙEt₄₋ₙ as a radical, in the gas", "what_changes": "the number of H ligands, n", "about": "These values are gathered from the members' own records, and the series may have further members that aren't given here. A pair of members is compared in the methods that have both. The methods disagree on it if two put it in opposite orders, each by more than any stated margin, and it's otherwise too close to tell if one is within that margin. Signs are counted likewise. A percentage is null where the mean size is within the margin. Agreement between methods doesn't show that they're right.", "quantities": [{"quantity": "the reaction's enthalpy at 298 K, in kJ/mol", "methods_and_checks": ["Single points, in Gaussian bases, on PBE0-D3(BJ) structures, with shared vibrational and spin–orbit terms. CCSD(T) is in a triple-zeta basis, with MP2's correction to quadruple zeta. A member may never have been made. The check that follows covers only the members that are marked as within it. On 36 measured main-group bond enthalpies (nearly all to H, halogens or alkyls, and none of them to Ga or In), ωB97M-V is off by a mean of 10 kJ/mol (3.1%), and passes the marks that were set beforehand."], "members": [{"member": "GeHEt3", "note": "It's within the check.", "ωB97M-V": 355.5, "PBE0-D3(BJ)": 343.3, "r²SCAN-D4": 344.6, "ωB97M(2)": 359.4, "CCSD(T)": 360.3}, {"member": "GeH2Et2", "note": "It's within the check.", "ωB97M-V": 353.6, "PBE0-D3(BJ)": 342.3, "r²SCAN-D4": 344.0, "ωB97M(2)": 358.2, "CCSD(T)": 359.1}, {"member": "GeH3Et", "note": "It's within the check.", "ωB97M-V": 351.9, "PBE0-D3(BJ)": 341.6, "r²SCAN-D4": 343.5, "ωB97M(2)": 357.0, "CCSD(T)": 357.6}, {"member": "GeH4", "note": "It's within the check.", "ωB97M-V": 350.8, "PBE0-D3(BJ)": 341.4, "r²SCAN-D4": 343.3, "ωB97M(2)": 356.0, "CCSD(T)": 356.4}], "agreement": {"margin": 4.0, "all methods": {"on_each_member's_sign": {"agree": 4, "disagree": 0}, "on_each_pair's_order": {"agree": 0, "disagree": 0, "too_close_to_tell": 6}}, "PBE0-D3(BJ) against ωB97M-V": {"on_each_member's_sign": {"agree": 4, "disagree": 0}, "on_each_pair's_order": {"agree": 0, "disagree": 0, "too_close_to_tell": 6}, "mean_difference": -10.8, "mean_absolute_difference_as_percent_of_the_mean_size": 3.1, "mean_absolute_difference_in_changes_between_members_as_percent_of_their_mean_size": null}, "r²SCAN-D4 against ωB97M-V": {"on_each_member's_sign": {"agree": 4, "disagree": 0}, "on_each_pair's_order": {"agree": 0, "disagree": 0, "too_close_to_tell": 6}, "mean_difference": -9.1, "mean_absolute_difference_as_percent_of_the_mean_size": 2.6, "mean_absolute_difference_in_changes_between_members_as_percent_of_their_mean_size": null}, "ωB97M(2) against ωB97M-V": {"on_each_member's_sign": {"agree": 4, "disagree": 0}, "on_each_pair's_order": {"agree": 0, "disagree": 0, "too_close_to_tell": 6}, "mean_difference": 4.7, "mean_absolute_difference_as_percent_of_the_mean_size": 1.3, "mean_absolute_difference_in_changes_between_members_as_percent_of_their_mean_size": null}, "CCSD(T) against ωB97M-V": {"on_each_member's_sign": {"agree": 4, "disagree": 0}, "on_each_pair's_order": {"agree": 0, "disagree": 0, "too_close_to_tell": 6}, "mean_difference": 5.4, "mean_absolute_difference_as_percent_of_the_mean_size": 1.5, "mean_absolute_difference_in_changes_between_members_as_percent_of_their_mean_size": null}}}, {"quantity": "the length of the bond that breaks, in Å", "methods_and_checks": ["Relaxed in PBE0-D3(BJ), in the DFT code. On 33 measured gas-phase bond lengths, PBE0-D3(BJ) is off by a mean of 0.009 Å (0.5%), and passes the marks that were set beforehand."], "members": [{"member": "GeHEt3", "PBE0-D3(BJ)": 1.543}, {"member": "GeH2Et2", "PBE0-D3(BJ)": 1.537}, {"member": "GeH3Et", "PBE0-D3(BJ)": 1.532}, {"member": "GeH4", "PBE0-D3(BJ)": 1.525}]}]}